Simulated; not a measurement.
{"formula": "BaAlAs2", "space_group": "Immm", "property": "electric field gradients and quadrupole couplings", "method": {"name": "r²SCAN+rVV10", "program": "dft", "known_error": "In our tests on 74 crystals, 83 quadrupole couplings of various elements lay typically 10% from the measured ones, and within 25% four times in five, though small ones can be far off."}, "notes": ["The gradients are for atoms at rest. Vzz is the tensor's principal value of largest size. A coupling is the size of eQVzz/h, for the isotope's tabulated quadrupole moment Q (Stone, IAEA, INDC(NDS)-0833, 2021). A site's number counts its element's sites in the structure's order."], "caution": "Some of these results are doubtful; see the notes after them.", "values": {"sites": {"Ba": {"Vzz_1e21_V_per_m2": 9.65, "asymmetry": 0.27, "isotope": "137Ba", "quadrupole_coupling_size_MHz": 55.1, "highest_NQR_line_MHz": 27.9}, "Al": {"Vzz_1e21_V_per_m2": 1.62, "asymmetry": 0.85, "isotope": "27Al", "quadrupole_coupling_size_MHz": 5.74, "highest_NQR_line_MHz": 1.56}, "As1": {"Vzz_1e21_V_per_m2": 20.2, "asymmetry": 0.07, "Vzz_axis": "along b (towards a neighbouring As)", "isotope": "75As", "quadrupole_coupling_size_MHz": 152, "highest_NQR_line_MHz": 75.9}, "As2": {"Vzz_1e21_V_per_m2": 9.28, "asymmetry": 0.31, "Vzz_axis": "along a", "isotope": "75As", "quadrupole_coupling_size_MHz": 69.8, "highest_NQR_line_MHz": 35.5}}}, "structure": {"cell": {"a": 4.085, "b": 6.509, "c": 16.016}, "sites": [["Ba", "4i", 0, 0, 0.3519], ["Al", "4i", 0, 0, 0.1055], ["As", "4g", 0, 0.2884, 0], ["As", "4j", 0.5, 0, 0.1917]], "relaxed_in": "r²SCAN+rVV10", "starting_structure": "a calculated one from the Alexandria database"}, "ground_state": {"method": "r²SCAN+rVV10", "program": "dft", "energy_above_hull_meV_per_atom": 98, "magnetic_order": "none"}, "notes_on_the_results": {"notes": ["By Löwdin's projections, As1's p orbital along the axis of Vzz holds 1.04 electrons, and the two across it 1.31 each on average; As2's p orbital along the axis of Vzz holds 1.18 electrons, and the two across it 1.36 each on average. These counts move charge from anions to cations, so they compare only between sites with like neighbours, and to about 0.03 electron. In our tests such counts followed large changes of a gradient, but not always those of about 10%.", "At Ba and Al, a coarser mesh of k-points may change the gradient by up to a quarter, or by 0.04 × 10²¹ V/m² where it is small.", "Where the asymmetry is near 1, Vzz's sign and axis say little."]}, "run_times": {"this_property": ["r²SCAN+rVV10 single point with electric field gradients, 2 runs (8 atoms): 14 s (960 k-points) and 21 s (1,875 k-points) on 16 vCPUs (AMD EPYC).", "r²SCAN+rVV10 single point (8 atoms, 405 k-points): 28 s on 4 vCPUs (AMD EPYC).", "Together these used 11 vCPU-minutes."]}}